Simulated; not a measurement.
{"formula": "BaSbO2Cl", "space_group": "Cmcm", "property": "point defect", "of": {"defect": "Sb vacancy"}, "method": {"name": "r²SCAN supercell at one k-point, searched from several starting structures in PBEsol, corrected for its size, and set against HSE06's band edges", "program": "VASP 6.6.1, with our DFT code for the band edges and the permittivity, and pydefect 0.10.1 for the correction", "known_error": "This sort of defect wasn't checked systematically, but donors' levels deeper than 0.1 eV were 0.4 eV from measured ones on average, and anion vacancies' 0.6 eV, and localised holes were up to 0.8 eV too deep; formation energies were 0.5 eV off for Schottky and Frenkel pairs, nearly all in halides, and a like calculation of neutral oxygen vacancies was 0.8 eV off."}, "notes": ["Charges from +1 to −3 were calculated, in a supercell of 60 atoms whose images lie 11.1 Å apart. There, at one mean-value k-point, away from Γ, VASP relaxed 30 defect structures with PBEsol, and then, with r²SCAN, the best at each charge that the defect held. A relaxation stops, often at its first step in the second functional, once it is predicted to gain under 4 meV more in the first or 8 meV in the second, and that gain is counted. One that runs out of steps may have up to 50 meV left. The size correction (after Kumagai and Oba) uses a static permittivity of 9.1 to 12.3 by axis.", "At a charge of −1 or above, the vacancy's holes can bond the anions around it in many ways. So further starting structures brought those anions together, or moved one towards the empty site. The most promising new structures, if any, were also relaxed in r²SCAN, and count where it finds them clearly lower. A still lower one isn't ruled out.", "The remaining notes are on the crystal's structure and ground state.", "The gap in r²SCAN is typically 20 to 30% too narrow, by our tests."], "caution": "Some of these results are doubtful; see the notes after them.", "values": {"host_band_gap_eV": 3.98, "stable_charges": [-1, -2, -3], "further_charges_may_be_stable": true, "transition_levels": [{"charges": "-1/-2", "above_valence_band_eV": null, "below_conduction_band_eV": null}, {"charges": "-2/-3", "above_valence_band_eV": 2.39, "below_conduction_band_eV": 1.59, "kind": "hole localised at the defect"}], "formation_energy_with_fermi_level_at_valence_band_top_eV": {"-1": null, "-2": 7.15, "-3": 9.54}, "formation_energy_with_fermi_level_in_mid_gap_eV": null, "growth_for_these_energies": {"favours_the_defect": "most", "chemical_potentials_from_elements_at_0_K_eV": {"Sb": -0.74}, "in_equilibrium_with": ["solid BaCl₂ from the Materials Project", "solid BaSb₂O₆ from the Materials Project", "solid Ba₃SbO₃Cl₃ (structure by analogy)"]}, "opposite_growth": {"chemical_potentials_from_elements_at_0_K_eV": {"Sb": 0.0}, "in_equilibrium_with": ["elemental Sb"], "adds_to_formation_energy_eV": 0.74}, "unpaired_electrons": {"-1": 2, "-2": 1, "-3": 0}}, "structure": {"cell": {"a": 5.88, "b": 12.924, "c": 5.544}, "sites": [["Ba", "4c", 0, 0.1278, 0.25], ["Sb", "4c", 0, 0.4311, 0.25], ["O", "8e", 0.2837, 0, 0], ["Cl", "4c", 0, 0.7518, 0.25]], "relaxed_in": "r²SCAN", "starting_structure": "a measured one from the Crystallography Open Database"}, "ground_state": {"method": "r²SCAN", "program": "our DFT code", "energy_above_hull_meV_per_atom": 0, "magnetic_order": "none"}, "notes_on_the_results": {"notes": ["Aligned by the mean electrostatic potential, HSE06's valence-band top lies 0.44 eV below r²SCAN's, and its conduction-band bottom 0.23 eV above r²SCAN's, whose gap is 3.31 eV with the supercell's settings. These values leave out spin–orbit coupling, which narrows the ground state's gap by 0.02 eV. Unless it is said below, a deep level stays put while those edges move, so its depth changes by that edge's shift.", "At the level (−2/−3) the hole is localised on and around one Sb (one with 4 O neighbours). Its energy is taken from the orbital that it empties, in the distorted cell with that orbital filled, since r²SCAN would spread it out, and moves with the valence-band top from r²SCAN to HSE06. In our tests holes that spread this far over their neighbours came out 0.2 to 0.3 eV too deep in a cell of the usual size.", "At a charge of −3, its 4 nearest O (at first 2.08 Å away) move about 0.3 Å outwards. At a charge of −1, with two unpaired electrons and 70% of the atoms' spin on two Sb and four O, its 4 nearest O (at first 2.08 Å away) move about 0.3 Å outwards. At a charge of 0, with one unpaired electron and 73% of the atoms' spin on one Sb and two O, one Sb atom nearby moves 1.1 Å, and then has 4 O at 1.86 to 1.99 Å. At a charge of +1, one Sb atom nearby moves 1.1 Å, and then has 4 O at 1.86 to 2.01 Å, while one other Sb atom moves 1.1 Å. At a charge of −2 the defect has the localised hole. 33% of its orbital is on one Sb, with 55% in all on four O nearby. The Sb's 4 bonds to O, of 1.96 to 2.19 Å, shorten by between 0.04 and 0.12 Å. The Sb moves 0.23 Å relative to those neighbours.", "The following capture's numbers are only for information, and aren't settled, since the carrier is loosely trapped, and in GaN such a one's emission came out 0.8 eV too low. At a charge of −2 the defect can capture an electron from the conduction-band bottom, which frees 1.59 eV. The atoms then move, by 4.2 amu^½ Å in mass-weighted distance, and give 0.97 eV to phonons, so the emission peaks at 0.62 eV. Of that relaxation, 0.26 eV is the correction for the cell's size, mostly for the ions' polarisation beyond it. The motion and its forces are only those within the cell. By the forces that set off that motion, the phonons' mean energy is 54 meV, and so the Huang–Rhys factor is 18. That makes the band 0.54 eV wide at half its height in the cold, and 0.61 eV at 300 K. The two states' parabolas cross 0.10 eV up, which is the classical barrier to capture without light. Any error in HSE06's gap passes into these energies.", "At a charge of −1 the second hole comes out 1.23 eV less deep than the first, but from plain r²SCAN, which tends to spread such carriers. So that charge may well lie lower, and its energy and levels aren't settled. That charge may be the lowest in mid-gap, so the energy there isn't settled. By this method a hole also traps itself in the perfect crystal, by 0.46 eV, so no more than the rest of its depth binds it to the defect. Whether a charge more positive than −1 is stable isn't known, since that turns on an energy that this method can't give.", "These numbers aren't settled, and are only for information. With the Fermi level at the valence-band top, the formation energy came out at 4.07 eV at a charge of +1, 4.83 eV at 0 and 5.98 eV at −1. Counted from the valence-band top, the runs put the level (+1/0) at 0.76 eV, the level (0/−1) at 1.16 eV and the level (−1/−2) at 1.17 eV. In mid-gap the formation energy came out at 3.17 eV.", "Cl₂ and O₂ are taken as no richer than at 1000 K and 1 bar, and all else is at 0 K. With the Fermi level less than 0.80 eV below the conduction-band bottom its energy is below zero, so it would form until it had pushed the Fermi level back.", "The size correction reaches 2.5 eV, so the energy at a charge of −3 is less sure. Each charge's spin was chosen at a k-point that splits degenerate levels, and in PBEsol unless another came close there, so a higher one may be the true one. Only the nearest neighbours are listed, so longer bonds may be left out. HSE06 often makes so wide a gap too narrow, by a few tenths of an eV or, in the widest, by over 2 eV, so levels may lie further from one edge or both than is given, and one just inside the true gap may be missed. The edges' error also passes into the formation energies of charged states, and of those with a shallow or localised carrier."]}, "run_times": {"this_property": ["Our DFT code, r²SCAN single point (10 atoms, 48 k-points): 7 s on 4 vCPUs (AMD EPYC).", "Our DFT code, HSE06 single point with band energies (10 atoms, 36 k-points, bands at 3 k-points): 43 s on 16 vCPUs (AMD EPYC).", "Our DFT code, r²SCAN single point with band energies (10 atoms, 90 k-points, bands at 4 k-points): 10 s on 4 vCPUs (AMD EPYC).", "Our DFT code, r²SCAN DFPT Γ-point phonons, permittivity and Born charges with their ground state (10 atoms, 48 k-points, further k-points of its own for the field's response): 26 s on 16 vCPUs (AMD EPYC).", "pydefect, finite-size charge corrections, 36 runs: 2 to 6 s each on 4 vCPUs, summing to 98 s.", "Its runs, timed or not, include those on the perfect crystal, and any on an element, but not those behind its hull of competing phases."]}}